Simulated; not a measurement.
{"formula": "Sr2ZrMoO6", "space_group": "P2_1/c", "property": "magnetic ordering temperature, exchange couplings and magnons", "method": {"name": "r²SCAN+U (U = 2.7 eV on Mo) fit to collinear orders' energies, with a classical Monte Carlo", "program": "The DFT code and UppASD 6.0.2", "known_error": "On oxides and fluorides with a U it was mostly too low, and came within a quarter of the measured ordering temperature for 7 of 9 in our first test but only 1 of 11 in a second, where it gave 0.1 to 2 times the measured one, and it was far too high for a ferromagnetic iodide."}, "notes": ["These values belong to the calculated collinear order, which may well not be the real one, and another order would have others.", "The couplings are from the energies of collinear orders, with the relaxed crystal held. 17 runs were made, in cells of up to 40 atoms. The k-meshes have 16 to 36 points.", "The model leaves out anisotropy, which can hold a collinear order against a small gain.", "The Curie–Weiss temperature is much rougher than an ordering temperature, and can have the wrong sign where couplings compete.", "A coupling's neighbours are the number of such pairs that an atom of its first site has, on average.", "With the same couplings, quantum spins S would have mean-field and Curie–Weiss temperatures (S + 1)/S times as large as these classical ones.", "With a U the couplings and magnons may still be too strong. Classical spins order too low, which can hide that in the temperature.", "The remaining notes are on the crystal's structure and ground state.", "The gap in r²SCAN+U may be too narrow, but a U on Mo or W can also open a gap in a crystal that is really a metal.", "r²SCAN+U can choose the wrong magnetic order, or give one to a crystal that really has none."], "caution": "Some of these results are doubtful; see the notes after them.", "structure": {"cell": {"a": 5.77, "b": 5.765, "c": 9.898, "beta": 125.55}, "sites": [["Sr", "4e", 0.2432, 0.024, 0.7498], ["Zr", "2a", 0, 0, 0], ["Mo", "2d", 0.5, 0, 0.5], ["O", "4e", 0.1839, 0.2237, 0.4634], ["O", "4e", 0.2483, 0.7284, 0.4655], ["O", "4e", 0.3217, 0.0117, 0.2553]], "relaxed_in": "r²SCAN+U (U = 2.7 eV on Mo)", "starting_structure": "a calculated one from the Alexandria database"}, "values": {"neel_temperature_K": null, "mean_field_temperature_K": null, "curie_weiss_temperature_K": -24, "model_keeps_the_order": false, "magnon_bandwidth_meV": null, "mean_spins_with_what_they_induce_μB": {"Mo": 2.0}, "chief_couplings": [{"pair": "Mo–Mo", "distance_Å": 5.73, "neighbours": 8, "spins": "half opposed", "J_meV": 1.6}, {"pair": "Mo–Mo", "distance_Å": 5.77, "neighbours": 4, "spins": "opposed", "J_meV": -3.69}, {"pair": "Mo–Mo", "distance_Å": 8.05, "neighbours": 2, "spins": "parallel", "J_meV": -1.0}, {"pair": "Mo–Mo", "distance_Å": 8.16, "neighbours": 2, "spins": "parallel", "J_meV": -1.06}]}, "ground_state": {"method": "r²SCAN+U", "program": "dft", "energy_above_hull_meV_per_atom": 4, "magnetic_order": "antiferromagnetic"}, "notes_on_the_results": {"notes": ["They are fitted to E = −Σ J e·e over pairs of unit vectors, so a positive J favours parallel spins. There are 6 couplings, out to 8.2 Å, which take in those of longer bonds. The fit misses the energies by 0.28 meV per spin, where those energies span 23 meV per spin. So large a misfit could hide weak couplings that matter, so the results are rough. One of the orders lies 2.4 meV per spin below the calculated order.", "All of one atom's couplings add up to: Mo +10.6 meV. In such a sum each counts as positive where it favours this order. In the model, parallel spins lie 8.4 meV per spin above this order, with the structure held.", "Cooled in UppASD, the model ends in a spiral or canted state, 2.0 meV per spin below this order. That gain is 27.4% of the cooled state's energy. In that state the Mo–Mo pairs at 5.73 Å that are opposed in this order have a mean cosine of 0.00, and the Mo–Mo pairs at 5.73 Å that are parallel in this order have a mean cosine of 0.00.", "In a classical Monte Carlo (UppASD) the cooled state orders at 34 K, against 57 K in mean field. Since that state isn't the collinear order that was calculated, neither of its temperatures is given as a value. In one direction its order has next to no stiffness, since its layers or chains are hardly coupled or since couplings cancel, and a lone layer or chain of such spins never quite orders. So the Monte Carlo's figure is only an estimate: the temperature at which the order spreads across the finite sample that was simulated, or across one of its layers. Whether and where the real crystal orders would depend on its anisotropy and on quantum fluctuations, which are left out."]}, "run_times": {"this_property": ["r²SCAN+U single point, 16 runs (spin-polarised): from 16 s (20 atoms, 36 k-points) to 38 s (40 atoms, 18 k-points) on 16 vCPUs (AMD EPYC), summing to 6.8 min.", "r²SCAN+U single point (20 atoms, 36 k-points, spin-polarised): 24 s on 4 vCPUs (AMD EPYC).", "UppASD, classical Heisenberg Monte Carlo temperature scan with the model's ground state (4 spins and 32 couplings per cell, supercells of some thousands of spins): 58 s on 16 vCPUs (AMD EPYC).", "Together these used 2.1 vCPU-hours."]}}